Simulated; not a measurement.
{"material": "Li(110) on Ru-ended RuSi(111) (caesium chloride structure)", "family": "metal films on silicides and a germanide", "design": {"metal": "Li(110)", "substrate": "RuSi(111):Ru"}, "interface": "Li(110) on Ru-ended RuSi(111) (caesium chloride structure)", "metal_structure": "bcc", "model": "A clean film on a clean face, at 0 K. It is strained to a common cell with at least six of its atoms to a layer, and never to a smaller one or a multiple of that, even where the two lattices match, so it usually meets the face at many different sites. The work of adhesion is the work to part them, or twice the metal's surface energy if that is less. The contact angle follows from it by the Young–Dupré equation.", "method": "r²SCAN+rVV10 with PAW at 450 eV, in the DFT code. The learned potential PET-MAD searched for the face's reconstruction and the film's placing, and DFT relaxed the lowest that it found, with the ceramic's lower half held and the film's outer layers rigid. There is no dipole correction. Each material's crystal and surface energy, and an insulator's band edges, were calculated once beforehand, and aren't among this design's timed runs.", "check_against_measurements": {"summary": "No measurement of wetting was found for these crystals, so the values are unchecked. On insulating oxides and halides, the same method's changes were 0.73 J/m² off, against 0.84 for predicting none.", "properties": {}}, "warnings": ["This face's ending names its highest atoms, or an ionic crystal's highest cation, which needn't make up its whole outer plane."], "caution": "Some of these results are doubtful; see the notes after them.", "work_of_adhesion_J_per_m2": 1.1, "work_to_part_J_per_m2": 2.29, "work_to_part_before_sides_relax_J_per_m2": 2.6, "work_to_part_by_PET_MAD_J_per_m2": 2.17, "given_back_as_sides_relax_J_per_m2": {"film": 0.22, "ceramic": 0.09}, "contact_angle_degrees": 0, "metal_surface_energy_J_per_m2": 0.55, "ceramic_surface_energy_mean_of_both_faces_J_per_m2": 2.55, "first_layer_above_highest_ceramic_atom_angstrom": 1.62, "first_layer_to_nearest_ceramic_atom": {"Li–Ru": {"least_angstrom": 2.42, "mean_angstrom": 2.66, "film_atoms": 12, "film_atoms_near_the_least": 12, "near_means_within_angstrom": 0.35}, "Li–Si": {"least_angstrom": 2.59, "mean_angstrom": 2.8, "film_atoms": 12, "film_atoms_near_the_least": 11, "near_means_within_angstrom": 0.35}}, "in_the_top_angstrom_of_a_cell_of_the_bare_face": "1 Ru and 1 Si", "area_angstrom2": 102.5, "film_principal_strains": [0.0252, -0.0234], "angle_as_laid_between_film_shortest_in_plane_bond_and_face_shortest_repeat_degrees": 23.4, "k_mesh": [4, 2, 1], "crystals": ["RuSi is indexed in Pm-3m, with a = 2.908 Å, as DFT relaxed it. It started from the Materials Project's entry mp-381, which PET-MAD relaxed first."], "structure_relaxed_by_PET_MAD": {"cell_angstrom": [[0.0, 7.123, 0.0], [-14.394, -3.562, 0.0], [0.0, 0.0, 27.335]], "elements": ["Ru", "Ru", "Ru", "Ru", "Ru", "Ru", "Ru", "Si", "Si", "Si", "Si", "Si", "Si", "Si", "Ru", "Ru", "Ru", "Ru", "Ru", "Ru", "Ru", "Si", "Si", "Si", "Si", "Si", "Si", "Si", "Ru", "Ru", "Ru", "Ru", "Ru", "Ru", "Ru", "Si", "Si", "Si", "Si", "Si", "Si", "Si", "Ru", "Ru", "Ru", "Ru", "Ru", "Ru", "Ru", "Si", "Si", "Si", "Si", "Si", "Si", "Si", "Ru", "Ru", "Ru", "Ru", "Ru", "Ru", "Ru", "Si", "Si", "Si", "Si", "Si", "Si", "Si", "Li", "Li", "Li", "Li", "Li", "Li", "Li", "Li", "Li", "Li", "Li", "Li", "Li", "Li", "Li", "Li", "Li", "Li", "Li", "Li", "Li", "Li", "Li", "Li", "Li", "Li", "Li", "Li", "Li", "Li", "Li", "Li", "Li", "Li", "Li", "Li", "Li", "Li", "Li", "Li", "Li", "Li", "Li", "Li", "Li", "Li", "Li", "Li"], "positions_angstrom": [[-8.422, 4.874, 12.844], [-4.132, 4.561, 12.887], [-5.974, 1.312, 12.846], [-0.003, 4.707, 12.856], [-2.244, 1.261, 12.854], [-10.269, 0.992, 12.887], [-12.151, -2.296, 12.856], [-12.379, 0.012, 12.18], [-8.086, 0.106, 12.254], [-10.287, 3.393, 12.254], [-4.108, -0.167, 12.252], [-6.312, 3.667, 12.257], [0.004, 0.021, 12.379], [-2.022, 3.573, 12.179], [-10.29, -1.179, 11.093], [-6.17, -1.177, 11.265], [-8.227, 2.384, 11.266], [-2.057, 5.941, 11.25], [-4.106, 2.384, 11.095], [-12.339, 2.379, 11.254], [-0.001, 2.309, 11.256], [-8.247, 4.766, 10.48], [-4.104, 4.733, 10.509], [-6.15, 1.204, 10.48], [-0.002, 4.741, 10.483], [-2.07, 1.182, 10.485], [-10.291, 1.17, 10.507], [-12.327, -2.381, 10.486], [-12.378, 0.014, 9.594], [-8.193, 0.025, 9.599], [-10.278, 3.527, 9.594], [-4.118, -0.033, 9.594], [-6.203, 3.587, 9.6], [-0.0, -0.016, 9.598], [-2.018, 3.574, 9.593], [-10.282, -1.187, 8.771], [-6.169, -1.187, 8.771], [-8.225, 2.374, 8.771], [-2.056, 5.936, 8.771], [-4.113, 2.374, 8.771], [-12.338, 2.374, 8.771], [0.0, 2.374, 8.771], [-8.225, 4.749, 7.965], [-4.113, 4.749, 7.965], [-6.169, 1.187, 7.965], [0.0, 4.749, 7.965], [-2.056, 1.187, 7.965], [-10.282, 1.187, 7.965], [-12.338, -2.374, 7.965], [-12.338, -0.0, 7.002], [-8.225, -0.0, 7.002], [-10.281, 3.562, 7.002], [-4.112, -0.0, 7.002], [-6.169, 3.562, 7.002], [-14.394, 3.562, 7.002], [-2.056, 3.562, 7.002], [-10.281, -1.188, 6.351], [-6.169, -1.188, 6.351], [-8.225, 2.374, 6.351], [-2.056, 5.936, 6.351], [-4.112, 2.374, 6.351], [-12.338, 2.374, 6.351], [-14.394, -1.188, 6.351], [-8.225, 4.749, 5.5], [-4.112, 4.749, 5.5], [-6.169, 1.187, 5.5], [-14.394, 1.187, 5.5], [-2.056, 1.187, 5.5], [-10.282, 1.187, 5.5], [-12.338, -2.375, 5.5], [-4.227, 7.85, 14.715], [-2.046, 6.042, 14.032], [-6.229, 5.969, 13.909], [-5.606, 3.285, 14.741], [-2.583, 10.319, 14.736], [-11.823, 6.774, 14.738], [-10.187, 4.313, 14.714], [-8.182, 9.534, 13.914], [-14.4, 5.573, 14.082], [-12.344, 2.468, 14.024], [-8.788, 6.847, 14.746], [-14.406, 8.071, 15.3], [-4.587, 9.782, 17.206], [-2.303, 8.025, 16.72], [-6.847, 8.047, 16.528], [-4.777, 5.776, 16.628], [-2.316, 4.596, 17.128], [-12.159, 8.099, 17.164], [-9.816, 6.225, 17.215], [-7.596, 4.442, 16.525], [-14.465, 6.186, 17.207], [-12.144, 4.503, 16.718], [-9.734, 2.186, 16.582], [-14.407, 2.919, 17.0], [-4.832, 8.014, 19.379], [-2.433, 6.233, 19.379], [-7.231, 6.233, 19.379], [-4.832, 4.452, 19.379], [-2.433, 9.795, 19.379], [-12.029, 6.233, 19.379], [-9.63, 4.452, 19.379], [-7.231, 9.795, 19.379], [-14.428, 4.452, 19.379], [-12.029, 2.671, 19.379], [-9.63, 8.014, 19.379], [-14.428, 8.014, 19.379], [-4.832, 9.795, 21.835], [-2.433, 8.014, 21.835], [-7.231, 8.014, 21.835], [-4.832, 6.233, 21.835], [-2.433, 4.452, 21.835], [-12.029, 8.014, 21.835], [-9.63, 6.233, 21.835], [-7.231, 4.452, 21.835], [-14.428, 6.233, 21.835], [-12.029, 4.452, 21.835], [-9.63, 2.671, 21.835], [-14.428, 2.671, 21.835]]}, "structure_relaxed_by_DFT": {"cell_angstrom": [[0.0, 7.123, 0.0], [-14.394, -3.562, 0.0], [0.0, 0.0, 27.335]], "elements": ["Ru", "Ru", "Ru", "Ru", "Ru", "Ru", "Ru", "Si", "Si", "Si", "Si", "Si", "Si", "Si", "Ru", "Ru", "Ru", "Ru", "Ru", "Ru", "Ru", "Si", "Si", "Si", "Si", "Si", "Si", "Si", "Ru", "Ru", "Ru", "Ru", "Ru", "Ru", "Ru", "Si", "Si", "Si", "Si", "Si", "Si", "Si", "Ru", "Ru", "Ru", "Ru", "Ru", "Ru", "Ru", "Si", "Si", "Si", "Si", "Si", "Si", "Si", "Ru", "Ru", "Ru", "Ru", "Ru", "Ru", "Ru", "Si", "Si", "Si", "Si", "Si", "Si", "Si", "Li", "Li", "Li", "Li", "Li", "Li", "Li", "Li", "Li", "Li", "Li", "Li", "Li", "Li", "Li", "Li", "Li", "Li", "Li", "Li", "Li", "Li", "Li", "Li", "Li", "Li", "Li", "Li", "Li", "Li", "Li", "Li", "Li", "Li", "Li", "Li", "Li", "Li", "Li", "Li", "Li", "Li", "Li", "Li", "Li", "Li", "Li", "Li"], "positions_angstrom": [[-8.422, 4.901, 12.807], [-4.139, 4.58, 12.844], [-5.97, 1.341, 12.807], [-0.002, 4.642, 12.817], [-2.173, 1.254, 12.83], [-10.258, 1.019, 12.845], [-12.213, -2.308, 12.831], [-12.338, -0.006, 12.124], [-8.071, 0.124, 12.222], [-10.302, 3.422, 12.231], [-4.091, -0.136, 12.231], [-6.325, 3.686, 12.219], [-0.0, -0.019, 12.274], [-2.059, 3.556, 12.122], [-10.3, -1.18, 11.083], [-6.165, -1.161, 11.241], [-8.23, 2.399, 11.241], [-2.047, 5.946, 11.252], [-4.093, 2.381, 11.084], [-12.35, 2.384, 11.252], [0.002, 2.298, 11.21], [-8.235, 4.768, 10.447], [-4.102, 4.74, 10.468], [-6.159, 1.206, 10.447], [0.0, 4.741, 10.44], [-2.067, 1.179, 10.447], [-10.293, 1.178, 10.468], [-12.326, -2.382, 10.447], [-12.38, 0.03, 9.596], [-8.194, 0.029, 9.609], [-10.285, 3.52, 9.6], [-4.11, -0.042, 9.599], [-6.201, 3.591, 9.61], [-0.001, -0.032, 9.591], [-2.014, 3.592, 9.598], [-10.282, -1.187, 8.771], [-6.169, -1.187, 8.771], [-8.225, 2.374, 8.771], [-2.056, 5.936, 8.771], [-4.113, 2.374, 8.771], [-12.338, 2.374, 8.771], [0.0, 2.374, 8.771], [-8.225, 4.749, 7.965], [-4.113, 4.749, 7.965], [-6.169, 1.187, 7.965], [0.0, 4.749, 7.965], [-2.056, 1.187, 7.965], [-10.282, 1.187, 7.965], [-12.338, -2.374, 7.965], [-12.338, -0.0, 7.002], [-8.225, -0.0, 7.002], [-10.281, 3.562, 7.002], [-4.112, -0.0, 7.002], [-6.169, 3.562, 7.002], [-14.394, 3.562, 7.002], [-2.056, 3.562, 7.002], [-10.281, -1.188, 6.351], [-6.169, -1.188, 6.351], [-8.225, 2.374, 6.351], [-2.056, 5.936, 6.351], [-4.112, 2.374, 6.351], [-12.338, 2.374, 6.351], [-14.394, -1.188, 6.351], [-8.225, 4.749, 5.5], [-4.112, 4.749, 5.5], [-6.169, 1.187, 5.5], [-14.394, 1.187, 5.5], [-2.056, 1.187, 5.5], [-10.282, 1.187, 5.5], [-12.338, -2.375, 5.5], [-4.223, 7.843, 14.708], [-2.047, 6.029, 14.037], [-6.202, 6.002, 13.9], [-5.734, 3.346, 14.719], [-2.662, 10.29, 14.693], [-11.748, 6.744, 14.695], [-10.177, 4.289, 14.706], [-8.193, 9.56, 13.901], [-14.388, 5.257, 14.257], [-12.357, 2.469, 14.042], [-8.669, 6.898, 14.718], [-14.41, 7.831, 15.207], [-4.658, 9.869, 17.146], [-2.42, 8.058, 16.848], [-6.871, 8.07, 16.629], [-4.82, 5.852, 16.684], [-2.291, 4.609, 17.052], [-12.17, 8.159, 17.069], [-9.782, 6.306, 17.144], [-7.566, 4.484, 16.634], [-14.432, 6.125, 17.192], [-12.028, 4.504, 16.825], [-9.645, 2.272, 16.659], [-14.421, 3.017, 16.63], [-4.832, 8.025, 19.321], [-2.433, 6.244, 19.321], [-7.231, 6.244, 19.321], [-4.832, 4.464, 19.321], [-2.433, 9.806, 19.321], [-12.029, 6.244, 19.321], [-9.63, 4.464, 19.321], [-7.231, 9.806, 19.321], [-14.428, 4.464, 19.321], [-12.029, 2.683, 19.321], [-9.63, 8.025, 19.321], [-14.428, 8.025, 19.321], [-4.832, 9.806, 21.778], [-2.433, 8.025, 21.778], [-7.231, 8.025, 21.778], [-4.832, 6.244, 21.778], [-2.433, 4.464, 21.778], [-12.029, 8.025, 21.778], [-9.63, 6.244, 21.778], [-7.231, 4.464, 21.778], [-14.428, 6.244, 21.778], [-12.029, 4.464, 21.778], [-9.63, 2.683, 21.778], [-14.428, 2.683, 21.778]]}, "work_of_adhesion_is_capped": "The calculated work to part is larger than the metal's own work of cohesion, so the work of adhesion is the latter. The work to part is the interface's, and a margin of under about 0.1 J/m² doesn't settle which would break first.", "notes_on_the_results": {"warnings": ["The first layer's atoms have moved sideways against one another by 0.8 Å in rms, so that layer has turned or rearranged under the rest of the film, and the results are for that structure. In PET-MAD this placing takes 2.17 J/m² to part, against a median of 2.25 for all 16."]}, "run_times": ["search of a film's placings with PET-MAD (118 atoms): 130 s on 16 vCPUs (AMD EPYC).", "r²SCAN+rVV10 relaxation of a slab, 5 runs (48 to 118 atoms): 21 to 302 s each on 16 vCPUs (AMD EPYC)."]}